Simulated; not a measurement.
{"formula": "Zr2TiZnC", "space_group": "P4/mmm", "property": "plasma frequency and Fermi velocity", "method": {"name": "r²SCAN", "program": "The DFT code and BoltzTraP2 26.3.1", "known_error": "In our tests on 28 metals, its plasma frequencies missed the measured ones by 13% in the median and were mostly too high, most of all in the magnets Fe and FeSn, at 1.7 and 2.6 times the measured."}, "notes": ["BoltzTraP2 interpolated the bands from 5566 irreducible k-points. The sums over the Fermi surface are at 300 K, without spin–orbit coupling. The plasma frequency is Drude's, unscreened. All electrons are taken to have one mean free path λ, which isn't calculated. Correlations that make electrons heavier are left out.", "These are the figures of the magnetic order that is given, and can change much with that order."], "caution": "The crystal's structure or ground state is in some doubt; see the notes after the results.", "structure": {"cell": {"a": 4.513, "c": 4.172}, "sites": [["Zr", "2e", 0, 0.5, 0.5], ["Ti", "1a", 0, 0, 0], ["Zn", "1c", 0.5, 0.5, 0], ["C", "1b", 0, 0, 0.5]], "relaxed_in": "r²SCAN", "starting_structure": "a calculated one from the Alexandria database"}, "values": {"plasma_frequency_eV": 1.61, "rms_fermi_velocity_1e5_m_per_s": 2.31, "resistivity_times_mean_free_path_1e-16_ohm_m2": 51.0, "lowest_plasma_frequency_eV": 1.29, "highest_plasma_frequency_eV": 1.75, "resistivity_times_mean_free_path_along_best_axis_1e-16_ohm_m2": 47.3, "resistivity_times_mean_free_path_along_worst_axis_1e-16_ohm_m2": 60.3}, "ground_state": {"method": "r²SCAN", "program": "dft", "energy_above_hull_meV_per_atom": 73, "magnetic_order": "antiferromagnetic"}, "notes_on_the_results": {"notes": ["The plasma frequency is 1.75 eV in the ab plane and 1.29 along c, with a root mean square of 1.61. On their own k-mesh, these sums have 0.31 states per eV and atom at the Fermi level.", "The resistivity times λ is 47.3 × 10⁻¹⁶ Ω m² in the ab plane and 60.3 along c, with a harmonic mean of 51.0.", "The remaining notes are on the crystal's structure and ground state.", "Only some starts reach its moments, and DFT often gives such a metal moments that the real one lacks, so this one's may not be real."]}, "run_times": {"this_property": ["r²SCAN single point with band energies, 17 runs (10 atoms, 8×8×8 k-mesh, spin-polarised): from 9 s (bands at 50 k-points) to 48 s (bands at 996 k-points) on 16 vCPUs, summing to 8.5 min.", "BoltzTraP2, band interpolation and Boltzmann transport, 5 runs (10 atoms, 10 bands): from 4 s (126 irreducible k-points) to 37 s (1,992 irreducible k-points) on 4 vCPUs (AMD EPYC), summing to 60 s.", "BoltzTraP2, band interpolation and Boltzmann transport (10 atoms, 10 bands, 5,566 irreducible k-points): 3.8 min on 32 vCPUs (AMD EPYC).", "Together these used 4.3 vCPU-hours."]}}